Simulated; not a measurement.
{"formula": "Yb2Cu(BO3)2", "space_group": "C2/m", "property": "Bader charges", "method": {"name": "r²SCAN, with Bader's analysis of the density", "program": "our DFT code", "known_error": "In our tests on over 100 crystals, our DFT code's and VASP's mean charges of an element differed by 0.01 e in the median, and by about 0.3 e at most, in perchlorates, where our DFT code's match a calculation with all the electrons."}, "notes": ["A Bader charge is not an oxidation state: in a salt it's usually smaller, and in an alloy it also counts how the atoms share the space.", "Our own script averages the atoms' charges, and gives any maximum of the density on a bond between two like atoms of a non-metal or metalloid to those atoms.", "Electrons between the atoms, as in an electride, count as an atom's unless the density has a maximum there.", "The values leave out spin–orbit coupling.", "The remaining notes are on the crystal's structure and ground state.", "r²SCAN binds trivalent Yb too weakly, by about 0.6 eV for each Yb atom beyond its usual error, and divalent YbCl₂ by 0.4, in our tests against measurement. It also puts Yb's filled 4f levels too high, which narrows the gap of a compound of divalent Yb or closes it. r²SCAN binds monovalent Cu in oxides too weakly against divalent Cu and the metal, by about 0.1 eV for each Cu atom in our test against measurement. So it makes Cu₂O unstable against CuO and Cu, though the real one is stable.", "r²SCAN can give a metal moments that are too large, or that the real one lacks, and can choose the wrong order."], "caution": "The crystal's structure or ground state is in some doubt; see the notes after the results.", "values": {"mean_charges_e": {"Yb": 1.91, "Cu": 0.78, "B": 2.39, "O": -1.56}, "mean_basin_volumes_Å3": {"Yb": 13.4, "Cu": 11.4, "B": 1.5, "O": 12.8}}, "structure": {"cell": {"a": 9.228, "b": 4.936, "c": 5.702, "beta": 114.77}, "sites": [["Yb", "4i", 0.2012, 0, 0.7], ["Cu", "2a", 0, 0, 0], ["B", "4i", 0.4853, 0, 0.2581], ["O", "4i", 0.3232, 0, 0.1491], ["O", "8j", 0.0729, 0.2627, 0.3133]], "relaxed_in": "r²SCAN", "starting_structure": "a calculated one from the Alexandria database"}, "ground_state": {"method": "r²SCAN", "program": "our DFT code", "energy_above_hull_meV_per_atom": 211, "magnetic_order": "ferromagnetic", "kind_of_order_is_decided_in_this_method": false}, "notes_on_the_results": {"notes": ["The remaining notes are on the crystal's structure and ground state.", "The magnetic order is undecided, since the lowest states are too close to rank with confidence.", "The ground state's Fermi level lies about 0.1 eV below a gap of about 1.6 eV, with 1 hole between them for every 11 atoms.", "With an open 4f shell on Yb, the crystal may really have a gap: in our tests r²SCAN left none in NaYbS₂, to which HSE06 gave 2.2 eV."]}, "run_times": {"this_property": ["Our DFT code, r²SCAN single point with Bader charges (11 atoms, 800 k-points, spin-polarised): 2.0 min on 16 vCPUs (Intel Xeon)."]}}